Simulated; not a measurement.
{"formula": "La8IrPt2C", "space_group": "P2/m", "property": "electric field gradients and quadrupole couplings", "method": {"name": "r²SCAN", "program": "dft", "known_error": "These runs use's own PAW data, which differ from the ground state's."}, "notes": ["The gradients are for atoms at rest. Vzz is the tensor's principal value of largest size. A coupling is the size of eQVzz/h, for the isotope's tabulated quadrupole moment Q (Stone, IAEA, INDC(NDS)-0833, 2021). A site's number counts its element's sites in the structure's order.", "Spin–orbit coupling is left out, which can move the gradients at and beside Ir and Pt. In our tests it moved some heavy elements' by next to nothing, and Bi's in Bi₂Se₃ by over half.", "We haven't compared a gradient at Pt with measurement, so the known error doesn't cover it."], "caution": "Some of these results are doubtful; see the notes after them.", "structure": {"cell": {"a": 6.764, "b": 8.347, "c": 6.907, "beta": 91.3}, "sites": [["La", "2m", 0.2774, 0, 0.3242], ["La", "2n", 0.2648, 0.5, 0.2982], ["La", "4o", 0.2067, 0.2695, 0.8343], ["Ir", "1a", 0, 0, 0], ["Pt", "2l", 0.5, 0.2574, 0.5], ["C", "1b", 0, 0.5, 0]], "relaxed_in": "r²SCAN", "starting_structure": "a calculated one from the Alexandria database"}, "values": {"sites": {"La1": {"Vzz_1e21_V_per_m2": 5.39, "asymmetry": 0.7, "isotope": "139La", "quadrupole_coupling_size_MHz": 26.9, "highest_NQR_line_MHz": 5.46}, "La2": {"Vzz_1e21_V_per_m2": -19.2, "asymmetry": 0.1, "isotope": "139La", "quadrupole_coupling_size_MHz": 95.4, "highest_NQR_line_MHz": 20.4}, "La3": {"Vzz_1e21_V_per_m2": -18.1, "asymmetry": 0.52, "isotope": "139La", "quadrupole_coupling_size_MHz": 90.2, "highest_NQR_line_MHz": 18.8}, "Ir": {"Vzz_1e21_V_per_m2": 6.69, "asymmetry": 0.88, "Vzz_axis": "along b", "isotope": "191Ir", "quadrupole_coupling_size_MHz": 132, "highest_NQR_line_MHz": 74.0}, "Pt": {"Vzz_1e21_V_per_m2": -25.5, "asymmetry": 0.47}, "C": {"Vzz_1e21_V_per_m2": 0.48, "asymmetry": 0.06}}}, "ground_state": {"method": "r²SCAN", "program": "dft", "energy_above_hull_meV_per_atom": 84, "magnetic_order": "none"}, "notes_on_the_results": {"notes": ["By Löwdin's projections in the DFT code, Ir's d orbitals hold 8.07 electrons, and dxy + dx²−y² − (dxz + dyz)/2 − dz² is +0.02, with z along the axis of Vzz. These counts move charge from anions to cations, so they compare only between sites with like neighbours, and to about 0.03 electron. A positive imbalance makes Vzz more positive, but uneven p orbitals, which aren't counted, often outweigh it.", "The gradient at Pt is what is left of large parts that cancel.", "The gradient at Ir is less sure than the known error says.", "At La1, La2, La3, Pt and C, a coarser mesh of k-points may change the gradient by up to a quarter, or by 0.04 × 10²¹ V/m² where it is small.", "Where the asymmetry is near 1, Vzz's sign and axis say little."]}, "run_times": {"this_property": ["r²SCAN single point with electric field gradients (12 atoms, 490 k-points): 2.4 min on 4 vCPUs (Intel Xeon).", "r²SCAN single point with electric field gradients on a coarser k-mesh as a check (12 atoms, 240 k-points): 59 s on 4 vCPUs (Intel Xeon).", "r²SCAN single point (12 atoms, 240 k-points): 36 s on 16 vCPUs (Intel Xeon).", "Together these used 23 vCPU-minutes."]}}